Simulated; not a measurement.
{"formula": "LiBr", "space_group": "Fm-3m", "property": "phonon spectrum", "method": {"name": "harmonic phonons by finite displacements in r²SCAN", "program": "The DFT code for the forces and phonopy 4.13 for the interpolation, with our own scripts for the force constants and sums", "known_error": "In our tests of r²SCAN on insulators without moments, the highest optical frequency at Γ, without any longitudinal shift, was typically 1.3% from the measured one (91 crystals) and the entropy at 298 K 1.2% (62), with nine in ten within about 6 and 4%, but one soft polar mode was 30% too low."}, "notes": ["The force constants are from frozen waves at 16 distinct wavevectors, on a superlattice that is at least 23 Å across.", "The LO–TO splitting is from Born charges and ε∞ found by perturbation theory with r²SCAN.", "The optical frequencies at Γ are without the shift of the longitudinal modes.", "The sums over the modes are given whether or not the crystal survives to each temperature, and leave out anharmonicity and thermal expansion.", "An instability between the calculated wavevectors could be missed, as could a weak one to a uniform strain.", "The Debye temperature is that of a Debye spectrum with the same mean frequency, and can lie far from the usual one, which rests on the sound waves.", "The dispersion's lines are in the reciprocal axes of the conventional cell, and run from Γ up to the wave that doubles the primitive cell. A point with * is interpolated, which is least sure for the lowest branches, and can make a real mode imaginary. At ζ = 0 the longitudinal modes have their shift for that direction.", "The remaining notes are on the crystal's structure and ground state.", "A real form can lie above another if it is made at high pressure or temperature. DFT can also misrank two forms, as r²SCAN puts rutile above anatase, and hcp Co above bcc.", "The gap of a halide in r²SCAN is typically 25 to 35% too narrow, by our tests."], "caution": "The crystal's structure or ground state is in some doubt; see the notes after the results.", "structure": {"cell": {"a": 5.48}, "sites": [["Li", "4a", 0, 0, 0], ["Br", "4b", 0.5, 0.5, 0.5]], "relaxed_in": "r²SCAN", "starting_structure": "a measured one from the Crystallography Open Database"}, "values": {"has_imaginary_modes": false, "highest_frequency_cm-1": 357, "optical_frequencies_at_gamma_cm-1": [159, 159, 159], "highest_longitudinal_frequency_at_gamma_cm-1": 335, "frequencies_at_zone_boundary_cm-1": {"L": [68, 68, 127, 183, 183, 357], "X": [81, 81, 119, 169, 169, 190]}, "dispersion_cm-1": {"(ζ, 0, 0)": {"ζ = 0": [0, 0, 0, 159, 159, 335], "ζ = 1/4*": [35, 35, 54, 164, 164, 320], "ζ = 1/2*": [62, 62, 97, 163, 163, 271], "ζ = 3/4*": [77, 77, 118, 170, 170, 218], "ζ = 1": [81, 81, 119, 169, 169, 190]}, "(ζ, ζ, 0)": {"ζ = 0": [0, 0, 0, 159, 159, 335], "ζ = 1/4*": [41, 50, 76, 164, 169, 331], "ζ = 1/2*": [69, 90, 113, 176, 180, 301], "ζ = 3/4*": [81, 105, 112, 174, 187, 229], "ζ = 1": [81, 81, 119, 169, 169, 190]}, "(ζ, ζ, ζ)": {"ζ = 0": [0, 0, 0, 159, 159, 335], "ζ = 1/8*": [28, 28, 51, 161, 161, 338], "ζ = 1/4*": [50, 50, 93, 172, 172, 346], "ζ = 3/8*": [64, 64, 119, 179, 179, 354], "ζ = 1/2": [68, 68, 127, 183, 183, 357]}}, "density_of_states": {"bin_width_cm-1": 20, "percent_of_modes": [0, 1, 4, 15, 14, 15, 2, 0, 22, 12, 1, 2, 2, 2, 2, 3, 3, 1]}, "mean_frequency_cm-1": 150, "mean_frequency_by_element_cm-1": {"Li": 209, "Br": 90}, "debye_temperature_of_the_mean_frequency_K": 287, "widest_gap_cm-1": 31, "branch_groups": [{"branches": 3, "range_cm-1": [0, 127], "kinetic_energy_percent": {"Br": 98}}, {"branches": 3, "range_cm-1": [158, 357], "kinetic_energy_percent": {"Li": 98}}], "zero_point_energy_meV_per_atom": 27.8, "vibrational_free_energy_meV_per_atom": {"50 K": 27, "100 K": 22, "200 K": 0, "298 K": -33, "600 K": -178, "1000 K": -430}, "vibrational_entropy_J_per_K_mol_atoms": {"50 K": 4.7, "100 K": 13.8, "200 K": 27.7, "298 K": 36.9, "600 K": 53.9, "1000 K": 66.5}, "isochoric_heat_capacity_J_per_K_mol_atoms": {"50 K": 9.0, "100 K": 17.1, "200 K": 22.3, "298 K": 23.7, "600 K": 24.6, "1000 K": 24.8}, "isochoric_specific_heat_at_298_K_J_per_g_K": 0.545, "mean_on_site_force_constant_N_per_m": {"Li": 19, "Br": 42}, "rms_displacement_along_one_axis_at_298_K_Å": {"Li": 0.184, "Br": 0.126}, "rms_displacement_along_one_axis_at_0_K_Å": {"Li": 0.112, "Br": 0.051}}, "measured": ["The measured heat capacity is 24.45 J/(K·mol of atoms), at 300 K (quoted by Nath et al., arXiv:1603.06924, 2016).", "The measured standard entropy is 37.15 J/(K·mol of atoms), at 298 K (quoted by the CRC Handbook of Chemistry and Physics, 2000).", "The measured highest infrared-active phonon that isn't an LO mode is 170 cm⁻¹, by far-infrared transmission, on a film (Fuller, thesis, 1965).", "A measured heat capacity is at constant pressure, and so tends to lie above one at constant volume. It also includes any share of the spins and of the conduction electrons.", "A measured entropy includes any share of the spins and of the conduction electrons, and what expansion adds, which a value at a fixed volume leaves out.", "A measured frequency includes anharmonicity, which a harmonic one leaves out, and a mode that the measurement doesn't see can lie higher.", "Measured: Debye temperature 340 K.", "Measured: Debye temperature 246.8 K (NaCl structure, from elastic constants, zero pressure).", "Measured: Debye temperature 340 K (from measurements near half the Debye temperature).", "Measured: heat capacity 48.9 J/(mol K) (300 K).", "Measured: heat capacity 48.1 J/(mol K) (fcc, 298 K).", "Measured on LiBr (Fm-3m): highest zone-centre phonon 171 cm⁻¹ (film, 295 K, far-infrared transmission minimum).", "Measured: standard entropy 74.3 J/(mol K), or 37.1 J/(K·mol of atoms) (298 K).", "Measured: standard entropy 74.3 J/(mol K) (298 K).", "Measured: zone-centre LO phonon 325 cm⁻¹ (NaCl type, infrared reflectivity oscillator fit)."], "ground_state": {"method": "r²SCAN", "program": "dft", "energy_above_hull_meV_per_atom": 7, "magnetic_order": "none"}, "notes_on_the_results": {"notes": ["The zone's boundary is listed only where a wave doubles the cell. The softest mode there has 100% of its kinetic energy on Br, and moves the atoms mostly across the wavevector. Br moves furthest.", "The remaining notes are on the crystal's structure and ground state.", "The crystal lies 7 meV per atom above another structure of this formula, one from the Materials Project in space group P6_3mc.", "The competing phase LiBr in space group P6_3mc has its ions in tetrahedra, and isn't the usual form, which is rock salt."]}, "run_times": {"this_property": ["r²SCAN single point, 28 runs: from 4 s (2 atoms, 6×6×6 k-mesh) to 11 s (12 atoms, 36 k-points) on 4 vCPUs (AMD EPYC), summing to 3.6 min.", "r²SCAN DFPT permittivity and Born charges with their ground state (2 atoms, 6×6×6 k-mesh, further k-points of its own for the field's response): 8 s on 4 vCPUs (AMD EPYC).", "phonopy, phonon spectrum and thermal properties from given force constants (2 atoms): 2 s on 4 vCPUs (AMD EPYC).", "phonopy, phonon density of states from given force constants (2 atoms): 5 s on 4 vCPUs (AMD EPYC).", "phonopy, phonon dispersion from given force constants (2 atoms): 2 s on 4 vCPUs (AMD EPYC).", "Together these used 15 vCPU-minutes."]}}